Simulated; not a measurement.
{"material": "amorphous Al₇₉Si₁₂B₉ oxide", "family": "silicate glasses and oxynitrides", "design": {"base": "Al", "second": "Si", "second_percent": 12, "third": "B", "third_percent": 9, "fourth": null, "fourth_percent": 0, "nitrogen": 0}, "nominal_atomic_percent": {"Al": 30.86, "B": 3.52, "O": 60.94, "Si": 4.69}, "method": "One cell of this glass, which learned potentials quenched from the melt and DFT then relaxed. One cell's values scatter about the glass's. Springs kept the hot anions from pairing. So fast a quench leaves more disorder than a real glass has, and the composition may really crystallise or unmix. VASP then calculated the cells in r²SCAN+rVV10 at one k-point, without spin. A cell counts as relaxed if no force is over 0.15 eV/Å. A learned potential proposes how the ions follow a strain or a field, and directions in which it slides are pinned. That can leave one cell's modulus a fifth too high. The moduli are Voigt's averages, an upper bound. Neighbours are counted within 1.32 times the cation's usual distance to its three nearest anions, and their means are over the cations. The mean bond length averages each kind of bond's median. The formation energy is from the elements' crystals and molecules, whose runs had their own cutoff and k-meshes, with no correction. The electrons' responses are plain r²SCAN's. The spectrum is of independent electrons on a finer mesh, with the empty bands raised by HSE06's shift. Tauc's line is fitted where α is 30,000 to 200,000 per cm, and no gap is given where it ends well below the cells' lowest transitions. The index is at 633 nm, from ε∞ in a finite field, with that spectrum's dispersion.", "check_against_measurements": {"summary": "Against measurements on dense films and bulk glasses of oxides and oxynitrides, this method's mean error, and its root-mean-square error in a change, were: density 1% low and 5% (45 cases); Young's modulus 18% low and 21% (29 cases); index 1% high and 3% (34 cases); dielectric constant κ 3% low and 37% (76 cases); Tauc gap 13% low and 23% (31 cases, and 1 with no value). Over amorphous materials of all sorts, they were 1% high and 2% for 50 bond lengths, and 1% high and 13% for 53 coordination numbers. No formation energy or thermal conductivity was compared.", "properties": {"density": {"bar": "met", "least_change_taken_as_resolved": "12%"}, "Young's modulus": {"bar": "missed, with an error in a change of 21% (23% among films), against a bar of 11% and 64% for predicting no change", "least_change_taken_as_resolved": "26%"}, "refractive index": {"bar": "missed, with an error in a change of 4.1% among films, against a bar of 3.5% and 19% for predicting no change", "least_change_taken_as_resolved": "7%"}, "dielectric constant κ": {"bar": "missed, with an error in a change of 37% (45% among films), against a bar of 15% and 90% for predicting no change", "least_change_taken_as_resolved": "45%"}, "Tauc gap": {"bar": "missed, with an error in a change of 23%, against a bar of 9% and 39% for predicting no change", "least_change_taken_as_resolved": "26%"}, "mean bond length": {"bar": "missed, with an error in a change of 2.7% among films, against a bar of 2% and 22% for predicting no change", "least_change_taken_as_resolved": "4%"}, "mean coordination number": {"bar": "missed, with an error in a change of 13% (15% among films), against a bar of 10% and 69% for predicting no change", "least_change_taken_as_resolved": "17%"}}}, "atoms_in_the_cell": {"Al": 31, "B": 3, "O": 61, "Si": 5}, "density_g_per_cm3": 2.924, "youngs_modulus_gpa": 141.985, "mean_coordination": 4.436, "mean_bond_length_angstrom": 1.763, "formation_energy_ev_per_atom": -3.123, "bulk_modulus_gpa": 98.726, "shear_modulus_gpa": 56.33, "failures": [], "structure_from_the_learned_potential": {"cubic_cell_side_angstrom": 10.418, "positions_angstrom": {"Al": [[6.702, 3.49, 8.516], [7.751, 3.224, 3.008], [6.318, 8.932, 7.554], [3.064, 6.186, 0.564], [2.521, 7.698, 8.864], [1.555, 5.374, 6.789], [1.81, 0.096, 3.003], [1.116, 3.963, 9.582], [4.945, 4.424, 2.269], [4.792, 1.714, 0.116], [5.602, 6.642, 10.031], [6.489, 5.103, 4.553], [3.693, 4.052, 5.547], [0.804, 1.68, 7.618], [0.616, 8.415, 0.82], [3.045, 2.459, 2.52], [9.432, 4.332, 7.167], [7.148, 9.889, 4.397], [3.302, 8.31, 6.373], [8.653, 1.213, 7.053], [8.803, 8.273, 3.01], [2.914, 7.835, 3.089], [8.291, 7.566, 5.998], [3.692, 0.228, 7.935], [5.73, 6.155, 6.943], [9.534, 5.608, 4.454], [1.848, 0.874, 10.351], [9.441, 10.139, 9.429], [3.968, 4.297, 8.792], [10.276, 3.768, 2.219], [2.004, 4.906, 3.389]], "B": [[5.973, 0.91, 2.404], [7.563, 1.24, 0.514], [6.709, 0.677, 8.602]], "O": [[0.555, 0.481, 4.145], [1.591, 7.251, 10.312], [3.642, 3.982, 3.509], [1.552, 3.414, 2.418], [7.142, 1.656, 1.819], [4.011, 10.15, 6.061], [4.98, 7.797, 6.948], [2.319, 1.267, 6.826], [3.007, 4.237, 7.321], [7.61, 3.524, 10.024], [9.048, 7.323, 7.528], [7.146, 1.844, 7.826], [1.776, 8.942, 2.257], [2.298, 6.9, 7.303], [9.868, 2.609, 6.922], [2.646, 4.715, 9.957], [9.358, 2.34, 3.158], [3.459, 0.843, 9.619], [5.485, 10.416, 8.126], [2.735, 8.06, 4.768], [10.058, 0.373, 7.869], [9.2, 7.375, 4.503], [5.142, 4.985, 5.752], [9.811, 7.758, 1.812], [0.205, 5.2, 3.208], [8.58, 5.948, 9.895], [10.258, 4.054, 0.374], [4.245, 2.965, 1.307], [8.479, 4.357, 1.839], [2.76, 9.18, 7.981], [4.483, 8.207, 2.48], [2.101, 1.15, 1.618], [7.011, 8.339, 3.305], [8.175, 4.481, 4.361], [6.817, 7.571, 8.751], [1.223, 2.208, 9.283], [5.782, 6.011, 3.157], [6.521, 7.382, 0.937], [6.089, 0.622, 3.718], [4.304, 2.416, 5.704], [6.126, 3.62, 3.347], [8.8, 0.886, 0.208], [0.708, 9.974, 10.278], [7.75, 4.428, 7.48], [9.261, 8.45, 9.823], [2.193, 4.973, 5.152], [7.275, 9.059, 5.981], [10.238, 5.36, 6.001], [5.435, 5.376, 8.559], [7.051, 6.394, 5.777], [0.457, 4.722, 8.191], [7.74, 10.11, 8.353], [8.69, 10.038, 3.335], [4.983, 0.624, 1.587], [3.969, 7.291, 9.785], [2.583, 6.237, 2.319], [6.502, 1.041, 10.03], [4.764, 5.464, 0.807], [3.007, 1.113, 3.912], [5.039, 2.933, 9.103], [8.471, 0.951, 5.305]], "Si": [[8.468, 7.323, 9.026], [5.893, 7.483, 2.413], [9.467, 0.909, 3.996], [8.651, 4.537, 0.227], [3.42, 1.13, 5.503]]}}, "structure_relaxed_by_dft": {"cubic_cell_side_angstrom": 10.408, "positions_angstrom": {"Al": [[6.691, 3.487, 8.506], [7.738, 3.217, 3.012], [6.31, 8.92, 7.537], [3.055, 6.178, 0.561], [2.506, 7.694, 8.853], [1.544, 5.361, 6.781], [1.814, 0.097, 2.995], [1.112, 3.947, 9.578], [4.939, 4.425, 2.269], [4.79, 1.711, 0.113], [5.59, 6.643, 10.019], [6.486, 5.104, 4.549], [3.688, 4.051, 5.539], [0.806, 1.682, 7.597], [0.595, 8.393, 0.808], [3.048, 2.46, 2.514], [9.416, 4.322, 7.155], [7.158, 9.888, 4.403], [3.291, 8.3, 6.37], [8.641, 1.189, 7.058], [8.802, 8.263, 3.008], [2.898, 7.832, 3.089], [8.296, 7.561, 5.997], [3.696, 0.229, 7.926], [5.729, 6.15, 6.935], [9.53, 5.607, 4.449], [1.852, 0.866, 10.338], [9.444, 10.132, 9.423], [3.96, 4.293, 8.782], [10.265, 3.76, 2.218], [2.001, 4.9, 3.381]], "B": [[5.956, 0.902, 2.405], [7.561, 1.246, 0.518], [6.703, 0.678, 8.596]], "O": [[0.57, 0.488, 4.153], [1.579, 7.233, 10.299], [3.637, 3.983, 3.504], [1.553, 3.413, 2.406], [7.135, 1.663, 1.822], [4.017, 10.139, 6.05], [4.972, 7.787, 6.934], [2.32, 1.269, 6.807], [3.004, 4.237, 7.312], [7.592, 3.514, 10.02], [9.047, 7.324, 7.529], [7.14, 1.849, 7.819], [1.761, 8.931, 2.247], [2.286, 6.89, 7.293], [9.847, 2.6, 6.907], [2.641, 4.699, 9.954], [9.352, 2.341, 3.164], [3.461, 0.843, 9.606], [5.483, 10.404, 8.114], [2.712, 8.07, 4.766], [10.065, 0.368, 7.863], [9.2, 7.371, 4.502], [5.135, 4.991, 5.739], [9.799, 7.719, 1.812], [0.206, 5.191, 3.206], [8.565, 5.942, 9.89], [10.24, 4.04, 0.373], [4.258, 2.959, 1.307], [8.465, 4.35, 1.841], [2.758, 9.173, 7.972], [4.472, 8.208, 2.493], [2.106, 1.15, 1.612], [7.011, 8.344, 3.301], [8.17, 4.481, 4.356], [6.806, 7.567, 8.739], [1.222, 2.197, 9.27], [5.786, 6.014, 3.153], [6.505, 7.387, 0.931], [6.082, 0.616, 3.72], [4.312, 2.421, 5.7], [6.115, 3.622, 3.353], [8.803, 0.9, 0.204], [0.712, 9.958, 10.271], [7.736, 4.43, 7.48], [9.25, 8.446, 9.833], [2.179, 4.955, 5.145], [7.273, 9.046, 5.977], [10.225, 5.358, 5.999], [5.424, 5.375, 8.552], [7.051, 6.394, 5.775], [0.452, 4.7, 8.182], [7.748, 10.11, 8.339], [8.699, 10.027, 3.327], [4.975, 0.611, 1.577], [3.955, 7.281, 9.769], [2.581, 6.234, 2.315], [6.496, 1.04, 10.024], [4.76, 5.46, 0.806], [3.011, 1.118, 3.901], [5.032, 2.931, 9.09], [8.458, 0.933, 5.302]], "Si": [[8.458, 7.32, 9.026], [5.886, 7.49, 2.416], [9.468, 0.91, 3.999], [8.637, 4.53, 0.23], [3.432, 1.13, 5.493]]}}, "run_times": ["melt and quench on the learned potential PET-MAD-S 1.6 (with VASP's single points, to correct its pressure), 6 runs (97 to 102 atoms): 6,407 to 7,447 s each on 4 vCPUs (AMD EPYC).", "r²SCAN+rVV10 relaxation in VASP, 6 runs (97 to 102 atoms): 224 to 416 s each on 16 vCPUs (AMD EPYC).", "r²SCAN response to a field in VASP, 4 runs (97 to 100 atoms): 492 to 719 s each on 16 vCPUs (AMD EPYC).", "r²SCAN+rVV10 force constants in VASP, 4 runs (97 to 100 atoms): 397 to 549 s each on 16 vCPUs (AMD EPYC).", "r²SCAN+rVV10 elastic constants in VASP, 6 runs (97 to 102 atoms): 505 to 7,185 s each on 16 vCPUs (AMD EPYC, Intel Xeon).", "HSE06 levels in VASP, 4 runs (97 to 100 atoms): 76 to 114 s each on 16 vCPUs (AMD EPYC, Intel Xeon).", "r²SCAN optical spectrum in VASP, 4 runs (97 to 100 atoms): 295 to 844 s each on 16 vCPUs (AMD EPYC)."]}